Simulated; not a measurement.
{"formula": "EuZn2Ge2", "space_group": "I4/mmm", "property": "Bader charges", "method": {"name": "r²SCAN, with Bader's analysis of the density", "program": "our DFT code", "known_error": "In our tests on over 100 crystals, our DFT code's and VASP's mean charges of an element differed by 0.01 e in the median, and by about 0.3 e at most, in perchlorates, where our DFT code's match a calculation with all the electrons."}, "notes": ["A Bader charge is not an oxidation state: in a salt it's usually smaller, and in an alloy it also counts how the atoms share the space.", "Our own script averages the atoms' charges, and gives any maximum of the density on a bond between two like atoms of a non-metal or metalloid to those atoms.", "Electrons between the atoms, as in an electride, count as an atom's unless the density has a maximum there.", "The remaining notes are on the crystal's structure and ground state.", "A real form can lie above another if it is made at high pressure or temperature. DFT can also misrank two forms, as r²SCAN puts rutile above anatase, and hcp Co above bcc.", "r²SCAN puts Eu's filled 4f levels too high, which narrows the gap of a compound of divalent Eu or closes it, and its volume can be 5% too small.", "r²SCAN can choose the wrong magnetic order in a metal."], "caution": "The crystal's structure or ground state is in some doubt; see the notes after the results.", "values": {"mean_charges_e": {"Eu": 1.32, "Zn": 0.13, "Ge": -0.8}, "mean_basin_volumes_Å3": {"Eu": 20.4, "Zn": 15.8, "Ge": 22.9}}, "structure": {"cell": {"a": 4.302, "c": 10.554}, "sites": [["Eu", "2a", 0, 0, 0], ["Zn", "4d", 0, 0.5, 0.25], ["Ge", "4e", 0, 0, 0.3812]], "relaxed_in": "r²SCAN", "starting_structure": "a calculated one from the Materials Project"}, "ground_state": {"method": "r²SCAN", "program": "our DFT code", "energy_above_hull_meV_per_atom": 6, "magnetic_order": "ferromagnetic"}, "notes_on_the_results": {"notes": ["The remaining notes are on the crystal's structure and ground state.", "The crystal lies 6 meV per atom above another structure of this formula, one from the Materials Project in space group P4/nmm."]}, "run_times": {"this_property": ["Our DFT code, r²SCAN single point with Bader charges (5 atoms, 864 k-points, spin-polarised): 51 s on 4 vCPUs (AMD EPYC)."]}}